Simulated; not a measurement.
{"formula": "Cs2PuBr4Cl2", "space_group": "C2/m", "property": "electric field gradients and quadrupole couplings", "method": {"name": "r²SCAN+U (U = 1 eV on Pu)", "program": "dft", "known_error": "In our tests on 74 crystals, none a known magnet or with a U, 83 quadrupole couplings lay typically 10% from the measured ones, but small ones can be far off, and in four salts with nearly degenerate d orbitals Fe's Mössbauer splittings were mostly 1.6 to 3 times too large."}, "notes": ["The gradients are for atoms at rest. Vzz is the tensor's principal value of largest size. A coupling is the size of eQVzz/h, for the isotope's tabulated quadrupole moment Q (Stone, IAEA, INDC(NDS)-0833, 2021).", "Spin–orbit coupling is left out, which can move the gradients at and beside Pu. In our tests it moved some heavy elements' by next to nothing, and Bi's in Bi₂Se₃ by over half.", "The gradients are those of the magnetic state, whose order, uneven filling of the orbitals or slight distortion can give a site a gradient or an asymmetry that the structure's symmetry forbids. Where it makes a site's atoms differ, the largest is given. An NQR line leaves out the hyperfine field of that order, which would split it.", "The remaining notes are on the crystal's structure and ground state.", "r²SCAN+U can choose the wrong magnetic order, or give one to a crystal that really has none."], "caution": "The crystal's structure or ground state is in some doubt; see the notes after the results.", "values": {"sites": {"Cs": {"Vzz_1e21_V_per_m2": -0.39, "asymmetry": 0.39, "isotope": "133Cs", "quadrupole_coupling_size_MHz": 0.032, "highest_NQR_line_MHz": 0.007}, "Pu": {"Vzz_1e21_V_per_m2": null}, "Br": {"Vzz_1e21_V_per_m2": 12.3, "asymmetry": 0.4, "isotope": "79Br", "quadrupole_coupling_size_MHz": 91.8, "highest_NQR_line_MHz": 47.1}, "Cl": {"Vzz_1e21_V_per_m2": 5.56, "asymmetry": 0.2, "Vzz_axis": "towards a neighbouring Pu", "isotope": "35Cl", "quadrupole_coupling_size_MHz": 11.0, "highest_NQR_line_MHz": 5.53}}}, "structure": {"cell": {"a": 13.438, "b": 7.773, "c": 6.321, "beta": 91.11}, "sites": [["Cs", "4i", 0.3306, 0, 0.7418], ["Pu", "2a", 0, 0, 0], ["Br", "8j", 0.0884, 0.2522, 0.7581], ["Cl", "4i", 0.1628, 0, 0.2281]], "relaxed_in": "r²SCAN+U (U = 1 eV on Pu)", "starting_structure": "a calculated one from the Alexandria database"}, "ground_state": {"method": "r²SCAN+U", "program": "dft", "energy_above_hull_meV_per_atom": 8, "magnetic_order": "antiferromagnetic"}, "notes_on_the_results": {"notes": ["In 10²¹ V/m², Vzz comes out as −28.3 (asymmetry 0.10) at Pu. That isn't given as a value, since the f shell may be partly filled, and this calculation can't be relied on for which of its orbitals are filled.", "By Löwdin's projections, Cl's p orbital along the axis of Vzz holds 1.72 electrons, and the two across it 1.82 each on average. These counts move charge from anions to cations, so they compare only between sites with like neighbours, and to about 0.03 electron. In our tests an imbalance of under 0.2 electron followed the gradient poorly.", "The remaining notes are on the crystal's structure and ground state.", "The ground state's moments on plutonium are the spins alone, without the orbital moments that spin–orbit coupling brings. The real moments on plutonium, and their order, may be quite different, or they may vanish.", "The electrons with a U may settle in several states, and this is the lowest that a search found in this cell."]}, "run_times": {"this_property": ["r²SCAN+U single point with electric field gradients (18 atoms, 72 k-points, spin-polarised): 79 s on 16 vCPUs (Intel Xeon).", "r²SCAN+U single point (18 atoms, 72 k-points, spin-polarised): 98 s on 16 vCPUs (Intel Xeon).", "Together these used 47 vCPU-minutes."]}}